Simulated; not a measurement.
{"formula": "Ga2TeSeS", "space_group": "Cc", "property": "phonon spectrum", "method": {"name": "harmonic phonons by finite displacements in r²SCAN+rVV10", "program": "The DFT code for the forces and phonopy 4.13 for the interpolation, with our own scripts for the force constants and sums", "known_error": "In our tests of r²SCAN on insulators without moments, the highest optical frequency at Γ, without any longitudinal shift, was typically 1.3% from the measured one (91 crystals) and the entropy at 298 K 1.2% (62), with nine in ten within about 6 and 4%, but one soft polar mode was 30% too low."}, "notes": ["The force constants are from frozen waves at 6 distinct wavevectors, on a superlattice that is at least 13 Å across.", "The LO–TO splitting is from Born charges and ε∞ found by perturbation theory with r²SCAN.", "The optical frequencies at Γ are without the shift of the longitudinal modes.", "The sums over the modes are given whether or not the crystal survives to each temperature, and leave out anharmonicity and thermal expansion.", "An instability between the calculated wavevectors could be missed, as could a weak one to a uniform strain.", "The Debye temperature is that of a Debye spectrum with the same mean frequency, and can lie far from the usual one, which rests on the sound waves.", "The dispersion's lines are in the reciprocal axes of the conventional cell, and run from Γ up to the wave that doubles the primitive cell. A point with * is interpolated, which is least sure for the lowest branches, and can make a real mode imaginary. At ζ = 0 the longitudinal modes have their shift for that direction.", "Wavevectors q are in the reciprocal axes of the conventional cell.", "The values leave out spin–orbit coupling.", "The remaining notes are on the crystal's structure and ground state.", "The gap in r²SCAN+rVV10 is typically 20 to 30% too narrow, by our tests."], "values": {"has_imaginary_modes": false, "highest_frequency_cm-1": 405, "optical_frequencies_at_gamma_cm-1": [51, 52, 73, 75, 82, 86, 95, 104, 110, 120, 127, 161, 185, 187, 191, 193, 197, 206, 207, 214, 218, 227, 228, 359, 363, 382, 383], "highest_longitudinal_frequency_at_gamma_cm-1": 405, "frequencies_at_zone_boundary_cm-1": {"q = (1/2, 1/2, 0)": [37, 48, 59, 62, 69, 72, 78, 81, 86, 93, 98, 103, 109, 122, 157, 180, 188, 193, 196, 198, 205, 209, 216, 217, 228, 242, 361, 366, 386, 399], "q = (0, 0, 1/2)": [39, 39, 43, 43, 75, 75, 92, 92, 95, 95, 109, 109, 118, 118, 164, 164, 189, 189, 191, 191, 203, 203, 223, 223, 237, 237, 363, 363, 383, 383], "q = (1, 0, 0)": [43, 48, 54, 61, 71, 78, 81, 86, 90, 95, 99, 108, 110, 120, 167, 178, 180, 188, 188, 188, 205, 216, 217, 218, 230, 246, 360, 369, 382, 391], "q = (1/2, 1/2, 1/2)": [44, 55, 59, 64, 66, 78, 82, 85, 92, 95, 97, 105, 113, 116, 162, 168, 184, 189, 189, 192, 205, 208, 227, 228, 230, 236, 362, 363, 386, 394], "q = (1, 0, 1/2)": [48, 48, 54, 54, 75, 75, 80, 80, 90, 90, 105, 105, 108, 108, 176, 176, 184, 184, 190, 190, 205, 205, 231, 231, 235, 235, 362, 362, 387, 387]}, "dispersion_cm-1": {"(ζ, 0, 0)": {"ζ = 0": [0, 0, 0, 51, 52, 73, 75, 82, 86, 95, 104, 112, 119, 127, 161, 185, 188, 191, 195, 197, 206, 207, 214, 218, 227, 245, 359, 367, 383, 391], "ζ = 1/2*": [34, 36, 49, 58, 66, 73, 74, 86, 90, 91, 98, 109, 111, 125, 162, 184, 185, 188, 192, 193, 206, 212, 217, 218, 228, 245, 359, 368, 383, 391], "ζ = 1": [43, 48, 54, 61, 71, 78, 81, 86, 90, 95, 99, 108, 110, 120, 167, 178, 180, 188, 188, 188, 205, 216, 217, 218, 230, 246, 360, 369, 382, 391]}, "(0, ζ, 0)": {"ζ = 0": [0, 0, 0, 51, 52, 73, 75, 83, 86, 95, 104, 110, 119, 129, 161, 187, 187, 193, 197, 201, 206, 211, 214, 218, 228, 228, 360, 363, 382, 405], "ζ = 1/2*": [41, 43, 60, 64, 68, 72, 78, 84, 85, 90, 96, 102, 109, 122, 160, 180, 187, 193, 196, 199, 205, 210, 215, 218, 230, 239, 361, 366, 387, 398], "ζ = 1": [43, 48, 54, 61, 71, 78, 81, 86, 90, 95, 99, 108, 110, 120, 167, 178, 180, 188, 188, 188, 205, 216, 217, 218, 230, 246, 360, 369, 382, 391]}, "(0, 0, ζ)": {"ζ = 0": [0, 0, 0, 51, 52, 73, 76, 82, 91, 96, 104, 111, 119, 127, 162, 185, 191, 193, 197, 197, 207, 209, 218, 219, 227, 243, 359, 367, 382, 383], "ζ = 1/4*": [22, 24, 50, 50, 52, 70, 78, 92, 92, 103, 103, 113, 115, 124, 161, 179, 189, 191, 191, 196, 205, 205, 221, 222, 232, 241, 360, 366, 383, 383], "ζ = 1/2": [39, 39, 43, 43, 75, 75, 92, 92, 95, 95, 109, 109, 118, 118, 164, 164, 189, 189, 191, 191, 203, 203, 223, 223, 237, 237, 363, 363, 383, 383]}}, "density_of_states": {"bin_width_cm-1": 25, "percent_of_modes": [0, 6, 13, 16, 11, 0, 5, 15, 11, 9, 0, 0, 0, 0, 7, 7, 0]}, "mean_frequency_cm-1": 168, "mean_frequency_by_element_cm-1": {"Ga": 171, "Te": 116, "Se": 151, "S": 233}, "debye_temperature_of_the_mean_frequency_K": 323, "widest_gap_cm-1": 113, "branch_groups": [{"branches": 14, "range_cm-1": [0, 129], "kinetic_energy_percent": {"Ga": 34, "Te": 27, "Se": 20, "S": 18}}, {"branches": 12, "range_cm-1": [156, 246], "kinetic_energy_percent": {"Ga": 50, "Se": 27, "Te": 18}}, {"branches": 2, "range_cm-1": [359, 369], "kinetic_energy_percent": {"S": 63, "Ga": 36}}, {"branches": 2, "range_cm-1": [382, 405], "kinetic_energy_percent": {"S": 75, "Ga": 24}}], "zero_point_energy_meV_per_atom": 31.3, "vibrational_free_energy_meV_per_atom": {"50 K": 30, "100 K": 26, "200 K": 4, "298 K": -28, "600 K": -169, "1000 K": -416}, "vibrational_entropy_J_per_K_mol_atoms": {"50 K": 5.2, "100 K": 13.7, "200 K": 26.9, "298 K": 35.8, "600 K": 52.6, "1000 K": 65.2}, "isochoric_heat_capacity_J_per_K_mol_atoms": {"50 K": 8.7, "100 K": 16.0, "200 K": 21.5, "298 K": 23.2, "600 K": 24.5, "1000 K": 24.8}, "isochoric_specific_heat_at_298_K_J_per_g_K": 0.307, "mean_on_site_force_constant_N_per_m": {"Ga": 156, "Te": 128, "Se": 127, "S": 138}, "rms_displacement_along_one_axis_at_298_K_Å": {"Ga": 0.111, "Te": 0.106, "Se": 0.107, "S": 0.133}, "rms_displacement_along_one_axis_at_0_K_Å": {"Ga": 0.046, "Te": 0.039, "Se": 0.044, "S": 0.06}, "rms_displacement_by_axis_at_298_K_Å": {"Ga": {"a": 0.11, "b": 0.111, "c": 0.11}, "Te": {"a": 0.11, "b": 0.103, "c": 0.101}, "Se": {"a": 0.102, "b": 0.111, "c": 0.103}, "S": {"a": 0.128, "b": 0.123, "c": 0.165}}}, "structure": {"cell": {"a": 11.7, "b": 6.903, "c": 7.631, "beta": 121.27}, "sites": [["Ga", "4a", 0, 0.0535, 0], ["Ga", "4a", 0.1623, 0.386, 0.5061], ["Te", "4a", 0.0105, 0.4183, 0.1072], ["Se", "4a", 0.3606, 0.412, 0.1233], ["S", "4a", 0.1977, 0.0896, 0.6377]], "relaxed_in": "r²SCAN+rVV10", "starting_structure": "a calculated one from the Open Quantum Materials Database"}, "ground_state": {"method": "r²SCAN+rVV10", "program": "dft", "energy_above_hull_meV_per_atom": 37, "magnetic_order": "none"}, "notes_on_the_results": {"notes": ["The zone's boundary is listed only where a wave doubles the cell. The softest mode there has 37% of its kinetic energy on Ga, 33% on Te and 24% on Se. Te moves furthest."]}, "run_times": {"this_property": ["r²SCAN+rVV10 single point (10 atoms, 128 k-points): 22 s on 4 vCPUs (AMD EPYC).", "r²SCAN+rVV10 single point, 137 runs: from 8 s (10 atoms, 128 k-points) to 51 s (20 atoms, 64 k-points) on 16 vCPUs, summing to 52 min.", "r²SCAN DFPT permittivity and Born charges with their ground state (10 atoms, 60 k-points, further k-points of its own for the field's response): 32 s on 16 vCPUs (AMD EPYC).", "phonopy, phonon spectrum and thermal properties from given force constants (10 atoms): 3 s on 4 vCPUs (AMD EPYC).", "phonopy, phonon density of states from given force constants (10 atoms): 2 s on 4 vCPUs (AMD EPYC).", "phonopy, phonon dispersion from given force constants (10 atoms): 2 s on 4 vCPUs (AMD EPYC).", "Together these used 14 vCPU-hours."]}}